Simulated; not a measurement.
{"formula": "MnPt3Ga", "space_group": "C2/c", "property": "electric field gradients and quadrupole couplings", "method": {"name": "r²SCAN", "program": "dft", "known_error": "These runs use the DFT code's usual PAW data, as the ground state did."}, "notes": ["The gradients are for atoms at rest. Vzz is the tensor's principal value of largest size. A coupling is the size of eQVzz/h, for the isotope's tabulated quadrupole moment Q (Stone, IAEA, INDC(NDS)-0833, 2021). A site's number counts its element's sites in the structure's order.", "Spin–orbit coupling is left out, which can move the gradients at and beside Pt. In our tests it moved some heavy elements' by next to nothing, and Bi's in Bi₂Se₃ by over half.", "The gradients are those of the magnetic state, whose order, uneven filling of the orbitals or slight distortion can give a site a gradient or an asymmetry that the structure's symmetry forbids. Where it makes a site's atoms differ, the largest is given. An NQR line leaves out the hyperfine field of that order, which would split it.", "The remaining notes are on the crystal's structure and ground state.", "A non-collinear magnetic order, of which none was calculated, may be lower.", "r²SCAN can give a metal moments that are too large, or that the real one lacks, and can choose the wrong order."], "caution": "Some of these results are doubtful; see the notes after them.", "values": {"sites": {"Mn": {"Vzz_1e21_V_per_m2": -2.36, "asymmetry": 0.33, "isotope": "55Mn", "quadrupole_coupling_size_MHz": 18.8, "highest_NQR_line_MHz": 5.53}, "Pt1": {"Vzz_1e21_V_per_m2": 8.9, "asymmetry": 0.18, "Vzz_axis": "at 44° to its shortest bond (to Ga)"}, "Pt2": {"Vzz_1e21_V_per_m2": 17.1, "asymmetry": 0.06, "Vzz_axis": "at 49° to its shortest bond (to Mn)"}, "Pt3": {"Vzz_1e21_V_per_m2": 10.7, "asymmetry": 0.25, "Vzz_axis": "at 44° to its shortest bond (to Ga)"}, "Ga": {"Vzz_1e21_V_per_m2": -2.61, "asymmetry": 0.85, "isotope": "69Ga", "quadrupole_coupling_size_MHz": 10.8, "highest_NQR_line_MHz": 6.01}}}, "structure": {"cell": {"a": 4.52, "b": 14.922, "c": 4.524, "beta": 102.95}, "sites": [["Mn", "4e", 0, 0.1487, 0.25], ["Pt", "4e", 0, 0.5601, 0.25], ["Pt", "4e", 0, 0.7502, 0.25], ["Pt", "4e", 0, 0.941, 0.25], ["Ga", "4e", 0, 0.3539, 0.25]], "relaxed_in": "r²SCAN", "starting_structure": "a calculated one from the Alexandria database"}, "ground_state": {"method": "r²SCAN", "program": "dft", "energy_above_hull_meV_per_atom": 69, "magnetic_order": "antiferromagnetic"}, "notes_on_the_results": {"notes": ["By Löwdin's projections in the DFT code, Pt1's d orbitals hold 9.06 electrons, and dxy + dx²−y² − (dxz + dyz)/2 − dz² is −0.03, with z along the axis of Vzz; Pt2's d orbitals hold 9.09 electrons, and dxy + dx²−y² − (dxz + dyz)/2 − dz² is −0.04, with z along the axis of Vzz; Pt3's d orbitals hold 9.07 electrons, and dxy + dx²−y² − (dxz + dyz)/2 − dz² is −0.02, with z along the axis of Vzz. These counts move charge from anions to cations, so they compare only between sites with like neighbours, and to about 0.03 electron. A positive imbalance makes Vzz more positive, but uneven p orbitals, which aren't counted, often outweigh it.", "The gradient at Pt1, Pt2 and Pt3 is what is left of large parts that cancel.", "At Mn and Ga, a coarser mesh of k-points may change the gradient by up to a quarter, or by 0.04 × 10²¹ V/m² where it is small.", "We haven't compared a gradient at Pt1, Pt2 and Pt3 with measurement, so the known error doesn't cover it.", "Where the asymmetry is near 1, Vzz's sign and axis say little.", "The remaining notes are on the crystal's structure and ground state.", "In its magnetic order, a distortion strains the crystal by up to 0.5% and shifts atoms by up to 0.01 Å, which is averaged out in the structure that is given."]}, "run_times": {"this_property": ["r²SCAN single point with electric field gradients (20 atoms, 700 k-points, spin-polarised): 6.0 min on 60 vCPUs (Intel Xeon).", "r²SCAN single point with electric field gradients on a coarser k-mesh as a check (20 atoms, 315 k-points, spin-polarised): 87 s on 16 vCPUs (Intel Xeon).", "r²SCAN single point (20 atoms, 315 k-points, spin-polarised): 5.3 min on 16 vCPUs (Intel Xeon).", "Together these used 7.8 vCPU-hours."]}}